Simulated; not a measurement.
{"formula": "CaLaRh4Sn2", "space_group": "P-6m2", "property": "electric field gradients and quadrupole couplings", "method": {"name": "r²SCAN", "program": "dft", "known_error": "In our tests on 74 crystals, 83 quadrupole couplings of various elements lay typically 10% from the measured ones, and within 25% four times in five, though small ones can be far off."}, "notes": ["The gradients are for atoms at rest. Vzz is the tensor's principal value of largest size. A coupling is the size of eQVzz/h, for the isotope's tabulated quadrupole moment Q (Stone, IAEA, INDC(NDS)-0833, 2021). A site's number counts its element's sites in the structure's order.", "Spin–orbit coupling is left out, which can move the gradients at and beside Sn. In our tests it moved some heavy elements' by next to nothing, and Bi's in Bi₂Se₃ by over half."], "caution": "Some of these results are doubtful; see the notes after them.", "structure": {"cell": {"a": 4.49, "c": 9.407}, "sites": [["Ca", "1a", 0, 0, 0], ["La", "1d", "1/3", "2/3", 0.5], ["Rh", "2g", 0, 0, 0.3231], ["Rh", "2h", "1/3", "2/3", 0.181], ["Sn", "2i", "2/3", "1/3", 0.2405]], "relaxed_in": "r²SCAN", "starting_structure": "a calculated one from the Open Quantum Materials Database"}, "values": {"sites": {"Ca": {"Vzz_1e21_V_per_m2": -2.84, "asymmetry": 0.0, "isotope": "43Ca", "quadrupole_coupling_size_MHz": 2.8, "highest_NQR_line_MHz": 0.601}, "La": {"Vzz_1e21_V_per_m2": -12.3, "asymmetry": 0.0, "Vzz_axis": "along c (towards a neighbouring Rh)", "isotope": "139La", "quadrupole_coupling_size_MHz": 61.2, "highest_NQR_line_MHz": 13.1}, "Rh1": {"Vzz_1e21_V_per_m2": 3.51, "asymmetry": 0.0}, "Rh2": {"Vzz_1e21_V_per_m2": 2.15, "asymmetry": 0.0}, "Sn": {"Vzz_1e21_V_per_m2": 16.1, "asymmetry": 0.0}}}, "ground_state": {"method": "r²SCAN", "program": "dft", "energy_above_hull_meV_per_atom": 71, "magnetic_order": "none"}, "notes_on_the_results": {"notes": ["At Ca, Rh1, Rh2 and Sn, a coarser mesh of k-points may change the gradient by up to a quarter, or by 0.04 × 10²¹ V/m² where it is small."]}, "run_times": {"this_property": ["r²SCAN single point with electric field gradients (8 atoms, 2,916 k-points): 23 s on 16 vCPUs (AMD EPYC).", "r²SCAN single point with electric field gradients (8 atoms, 1,372 k-points): 36 s on 4 vCPUs (AMD EPYC).", "Together these used 8.5 vCPU-minutes."]}}